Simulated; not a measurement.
{"formula": "Sc3TiRh4", "space_group": "P4/mmm", "property": "orbital make-up of the electronic states", "method": {"name": "r²SCAN, with Löwdin's projections of the states", "program": "our DFT code", "known_error": "In our tests on 61 crystals, our DFT code and VASP agreed within 0.05 eV on a centre and 1 point on a share nine times in ten, but another choice of orbitals often changes a share by 10 to 60% of itself, and typically moves a centre by 0.1 eV, or by 0.3 for an early metal's d and 0.7 for a metal's p."}, "notes": ["Our DFT code projects the states on free atoms' orbitals, made orthogonal by Löwdin's method, and our own script averages over energy, so counts and shares are approximate.", "A shell's centre is the mean energy of the middle 80% of its filled states, over all its element's atoms, and its marks are the means around their 10% and 90% points. Its count includes its share of the bonds, so a formally empty shell has one too.", "Energies are from the Fermi level, and states are counted down to −12 eV, or −17 for Sc 3d and Ti 3d. A shell may have gaps between its marks, so its centre is a mean and needn't be a level. Weight in a distant band can pull a mark far out, and the centre too.", "Densities of states are of both spins, and are converged to about 5%, except beside narrow peaks and in dips. Those at the Fermi level are averaged over about 0.1 eV, so beside a steep edge they take in its tail.", "The rest of the states lies in shells that aren't named, such as most elements' outer s, or in no orbital, as between the atoms. Most metals' empty p shells aren't projected on, so their neighbours' counts and shares take in part of that weight.", "The d shell of Sc is wide enough to take in part of the neighbours' states, so its weight in the filled states and at the Fermi level can be too high."], "values": {"filled_shells": {"Sc 3d": {"electrons_per_atom": 1.8, "centre_eV": -2.82, "lower_mark_eV": -4.4, "upper_mark_eV": -0.8}, "Ti 3d": {"electrons_per_atom": 2.7, "centre_eV": -2.95, "lower_mark_eV": -4.7, "upper_mark_eV": -0.5}, "Rh 4d": {"electrons_per_atom": 8.4, "centre_eV": -3.17, "lower_mark_eV": -4.4, "upper_mark_eV": -1.9}}, "states_at_the_fermi_level_per_eV_per_atom": 0.65, "mean_states_per_eV_per_atom_in_ranges_from_the_fermi_level": {"−1.5 to 0 eV": 0.38, "−0.3 to 0 eV": 0.45, "0 to 0.3 eV": 0.8, "0 to 1.5 eV": 1.16}, "shares_at_the_fermi_level_percent": {"Rh 4d": 37, "Ti 3d": 28, "Sc 3d": 20, "the rest": 14}, "states_at_the_fermi_level_per_eV_per_atom_of_its_element": {"Sc 3d": 0.35, "Ti 3d": 1.47, "Rh 4d": 0.48}}, "structure": {"cell": {"a": 3.162, "c": 12.9}, "sites": [["Sc", "1a", 0, 0, 0], ["Sc", "2g", 0, 0, 0.2524], ["Ti", "1b", 0, 0, 0.5], ["Rh", "2h", 0.5, 0.5, 0.1279], ["Rh", "2h", 0.5, 0.5, 0.3859]], "relaxed_in": "r²SCAN", "starting_structure": "a calculated one from the Alexandria database"}, "ground_state": {"method": "r²SCAN", "program": "our DFT code", "energy_above_hull_meV_per_atom": 15, "magnetic_order": "none"}, "notes_on_the_results": {"notes": ["Within 1.5 eV of the Fermi level the density of states, per eV and atom and averaged over about 0.1 eV, is highest (1.66) at the upper end of that range. Within 1.5 eV of the Fermi level it is lowest (0.25) at −0.40 eV."]}, "run_times": {"this_property": ["Our DFT code, r²SCAN single point with density of states (8 atoms, 363 k-points, 2,205-point k-mesh for the density of states): 43 s on 4 vCPUs (AMD EPYC)."]}}